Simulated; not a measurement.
{"formula": "NaPmTe2", "space_group": "R-3m", "property": "band gap", "method": {"name": "HSE06, without phonons or spin–orbit coupling, but for the values that name the coupling", "program": "our DFT code", "known_error": "In our tests on six semiconductors with 4f electrons in the core, HSE06's gap was narrower than the measured one, mostly an edge of absorption, by 0.35 eV on average and by up to 0.6."}, "notes": ["Real 4f levels can lie within the gap, and absorb light below it.", "Coordinates of k are in the reciprocal axes of the conventional cell.", "The remaining notes are on the crystal's structure and ground state.", "Pm is calculated as trivalent, with its 4f electrons held in the core, so their moment and levels are left out. Its PAW file is pslibrary's, regenerated with an added f projector that was set by agreement with VASP.", "The ground state's values with spin–orbit coupling are our DFT code's without it, plus the changes that VASP finds in r²SCAN, since our DFT code can't add it with our PAW files that hold 4f electrons in the core."], "caution": "The crystal's structure or ground state is in some doubt; see the notes after the results.", "values": {"band_gap_eV": 1.71, "gap_type": "indirect", "valence_top_at": "Γ", "conduction_bottom_at": "zone-boundary point k = (0, 0.5, 1)", "least_direct_gap_eV": 2.77, "least_direct_gap_at": "zone-boundary point k = (0, 0.5, 1)", "band_gap_with_spin_orbit_eV": 1.42, "least_direct_gap_with_spin_orbit_eV": 2.5}, "structure": {"cell": {"a": 4.487, "c": 22.311}, "sites": [["Na", "3a", 0, 0, 0], ["Pm", "3b", 0, 0, 0.5], ["Te", "6c", 0, 0, 0.2472]], "relaxed_in": "r²SCAN+rVV10", "starting_structure": "a calculated one from the Open Quantum Materials Database"}, "ground_state": {"method": "r²SCAN+rVV10", "program": "our DFT code", "energy_above_hull_meV_per_atom": 0, "band_gap_eV": 1.37, "band_gap_with_spin_orbit_eV": 1.08, "magnetic_order_without_4f_moments": "none"}, "notes_on_the_results": {"notes": ["The gap with spin–orbit coupling is HSE06's, less the 0.29 eV that the coupling takes from the gap in VASP's r²SCAN on this structure. That is only an estimate, and may be too wide, since VASP's band edges weren't searched for. The least direct gap with it is estimated in the same way. The coupling can't be added in our DFT code, since our PAW files with 4f electrons in the core are only scalar-relativistic.", "The remaining notes are on the crystal's structure and ground state.", "The ground state's band edges weren't searched for again with spin–orbit coupling, so its gap with that may be too wide."]}, "run_times": {"this_property": ["Our DFT code, HSE06 single point with band energies (4 atoms, 108 k-points, bands at 2 k-points): 31 s on 16 vCPUs (Intel Xeon)."]}}